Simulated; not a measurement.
{"formula": "Hf2TiPt4Sb4", "space_group": "I-42m", "property": "refractive index and optical absorption", "method": {"name": "r²SCAN by independent particles, moved to HSE06's gap, without excitons, local fields, phonons or spin–orbit coupling", "program": "dft", "known_error": "In our tests on 54 crystals with direct gaps over 1.2 eV, it missed the refractive index measured below the gap by 3% on average, while Abbe numbers were about a quarter too high, and absorption near the edge was often only half the measured."}, "notes": ["If p, d or f levels of Pt and Sb form a band edge, spin–orbit coupling mixes them, which can brighten a weak or forbidden transition, though not one that parity forbids, and can shrink the spread between polarisations.", "The onsets share the error of HSE06's gap. In our tests on nine compounds of Pd, Pt or Ir without moments, none an oxide, fluoride or chloride, HSE06 missed the measured gap by 0.3 eV on average, either way."], "caution": "Some of these results are doubtful; see the notes after them.", "structure": {"cell": {"a": 6.305, "c": 12.387}, "sites": [["Hf", "4d", 0, 0.5, 0.25], ["Ti", "2a", 0, 0, 0], ["Pt", "8i", 0.2299, 0.2299, 0.1284], ["Sb", "4c", 0, 0.5, 0], ["Sb", "4e", 0, 0, 0.2685]], "relaxed_in": "r²SCAN", "starting_structure": "a calculated one from the Open Quantum Materials Database"}, "values": {"refractive_index_at_long_wavelengths": 3.91, "electronic_permittivity": 15.3, "refractive_index_at_589_nm": 5.69, "refractive_index_at_589_nm_by_polarisation": {"across c": 5.94, "along c": 5.15}, "birefringence_at_long_wavelengths": 0.088, "birefringence_at_589_nm": 0.797, "abbe_number": null, "onset_of_direct_absorption_at_1_per_μm_eV": 1.81, "onset_above_band_gap_eV": 0.66, "onset_of_direct_absorption_at_10_per_μm_eV": 2.02, "direct_absorption_at_589_nm_per_μm": 19, "efficiency_of_an_ideal_solar_cell_0.5_μm_thick_by_direct_absorption_percent": 15.3}, "ground_state": {"method": "r²SCAN", "program": "dft", "energy_above_hull_meV_per_atom": 4, "magnetic_order": "none"}, "notes_on_the_results": {"notes": ["Every transition is moved up by 0.32 eV, which makes the least direct gap 1.61 eV, as in HSE06. The band gap in HSE06 is 1.15 eV, and without phonons nothing is absorbed between the two.", "The transition across r²SCAN's least direct gap, at Γ, is forbidden or nearly so: its Kane energy 2|p|²/m is under 0.01 eV. The first transition at that point whose mean Kane energy is 1 eV or more lies 0.69 eV higher.", "Some polarisation reaches 1 per μm at 1.78 eV, and at 1.91 eV all of them do, a spread of 0.13 eV. By axis, it is first reached at 1.78 eV across c and 1.91 eV along c.", "Up to 9 eV, the mean ε₂, smoothed, has a peak of 24 at 2.8 eV.", "Light of 589 nm lies above the direct gap, so the index there is the real part of a complex one, which we haven't tested and which can change fast with the wavelength. The mean index doesn't rise from 656 nm to 486, where it is 5.07 and 4.92, so it has no Abbe number.", "Sunlight (AM1.5G) offers 42.4 mA/cm² above the band gap of 1.15 eV, of which a film 500 nm thick on a mirror, with no reflection at its front, absorbs 19.9 by direct transitions. With only the radiative loss of a perfect absorber with that gap, a film's efficiency would be 15.3%. With so indirect a gap a real film also absorbs with a phonon's help, as silicon does, and could be far more efficient.", "Spin–orbit coupling, which is left out, narrows the least direct gap by 0.08 eV, and may move the onsets by as much.", "The remaining notes are on the crystal's structure and ground state.", "Without spin–orbit coupling, a narrow gap in r²SCAN of a compound of Sb, Te, Hg or Tl can be too wide as well as too narrow."]}, "run_times": {"this_property": ["HSE06 single point with band energies (11 atoms, 75 k-points, bands at 6 k-points): 79 s on 16 vCPUs (AMD EPYC).", "r²SCAN single point with independent-particle optics, 2 runs (11 atoms, 75 k-points): 32 s (1 k-point for the optics, 52 empty bands) and 11 min (82 empty bands) on 4 vCPUs (AMD EPYC).", "Together these used 67 vCPU-minutes."]}}